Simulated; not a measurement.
{"formula": "Tb5O4(SeO3)2Cl3", "space_group": "C2/m", "property": "relaxed structure and formation energy", "method": {"name": "r²SCAN", "program": "our DFT code", "known_error": "On compounds of trivalent lanthanides with 4f in the core in our tests, it missed measured volumes by 1.5% and five formation enthalpies by 0.1 eV per atom on average. Its competing phases and elements may have used one too. Put on one zero, their energies agreed within 0.13 meV per atom in nine of ten, but about one magnetic run in fifty ended in another state."}, "notes": ["A learned potential took the relaxation's first steps, and DFT finished it. No distortion of lower symmetry was looked for, except any that an order of spins or orbitals brings, so the crystal may be unstable against one.", "The hull is built from a list of measured and predicted phases of these elements, in the same method. Most of those were relaxed by a learned potential and then loosely by DFT, which in a few left the potential's cell as it was.", "A label such as Tb1 counts that element's sites, in the structure's order.", "Our list of phases has no other structure of this formula, so none was compared.", "Tb is calculated as trivalent, with its 4f electrons held in the core, so their moment and levels are left out. Its PAW file is pslibrary's, regenerated with an added f projector that was set by agreement with VASP.", "Holding 4f in the core leaves false steps in formation energy from one lanthanide to the next. In our tests against measurement, and relative to La₂O₃, the sesquioxides in plain r²SCAN are bound too weakly by 0.4 eV for each Pr, 0.25 for Nd and 0.1 for Sm, and too strongly by up to 0.1 for Tb to Er and 0.2 for Tm. Gd's and Lu's, with 4f in the valence, are 0.15 and 0.2 too weak on that scale. The steps are smaller in alloys. The energy above the hull mostly cancels these steps. A frozen 4f shell overstates the lanthanides' contraction. In our r²SCAN tests against measured cells, insulators' volumes were typically 2% too large with Pr or Nd and 1 to 2% too small with Dy to Tm, against 0.5% too large with Y, La or Lu. Tb's filled 4f level can really lie above the anions' bands, and narrow the gap greatly. Tb₂O₃'s measured optical gap is 3.8 eV (quoted by Gillen et al., arXiv:1208.0503), while in our test HSE06 gave 5.1 with Tb's 4f shell frozen.", "The gap in r²SCAN is usually too narrow, unless a real 4f level lies inside it."], "structure": {"cell": {"a": 12.186, "b": 5.455, "c": 9.811, "beta": 90.62}, "sites": [["Tb", "2a", 0, 0, 0], ["Tb", "4i", 0.2876, 0, 0.8961], ["Tb", "4i", 0.4012, 0, 0.235], ["Se", "4i", 0.0923, 0, 0.3159], ["Cl", "2d", 0, 0.5, 0.5], ["Cl", "4i", 0.1641, 0, 0.6497], ["O", "4i", 0.2257, 0, 0.2843], ["O", "8j", 0.0563, 0.2375, 0.2048], ["O", "8j", 0.1441, 0.2543, 0.9408]], "relaxed_in": "r²SCAN", "before_relaxation": {"source": "a calculated one from the Materials Project", "space_group": "C2/m", "cell": {"a": 12.282, "b": 5.51, "c": 9.908, "beta": 90.99}, "sites": [["Tb", "2a", 0, 0, 0], ["Tb", "4i", 0.2863, 0, 0.8968], ["Tb", "4i", 0.4013, 0, 0.2343], ["Se", "4i", 0.0924, 0, 0.3161], ["Cl", "2d", 0, 0.5, 0.5], ["Cl", "4i", 0.1634, 0, 0.6495], ["O", "4i", 0.2266, 0, 0.2841], ["O", "8j", 0.0557, 0.2387, 0.2042], ["O", "8j", 0.1442, 0.2542, 0.9412]]}}, "values": {"formation_energy_eV_per_atom": -2.858, "energy_above_hull_meV_per_atom": 1, "band_gap_eV": 4.32, "gap_is_direct": false, "least_direct_gap_eV": 4.49, "density_g_per_cm3": 6.21, "volume_Å3_per_atom": 16.3, "magnetic_order_without_4f_moments": "none", "dimensions_of_bonding": 3, "is_polar": false, "nearest_neighbours_Å": {"Se–O": 1.66, "Tb–O": 2.2, "Tb–Cl": 2.83}, "neighbours": {"Tb1": "8 O (4 at 2.32 and 4 at 2.48 Å) [TbO₈ cube]", "Tb2": "6 O (2 at 2.24, 2 at 2.28 and 2 at 2.59 Å) and 1 Cl at 2.83 Å [2 more O at 3.25 Å]", "Tb3": "5 O (1 at 2.20, 2 at 2.25 and 2 at 2.39 Å) and 3 Cl (1 at 2.85 and 2 at 3.06 Å)", "Se": "3 O (1 at 1.66 and 2 at 1.75 Å) [SeO₃ trigonal pyramid]", "Cl1": "2 Tb at 2.85 Å (180° apart)", "Cl2": "3 Tb (1 at 2.83 and 2 at 3.06 Å)", "O1": "1 Se at 1.66 Å and 1 Tb at 2.20 Å", "O2": "1 Se at 1.75 Å and 3 Tb (1 at 2.39, 1 at 2.48 and 1 at 2.59 Å)", "O3": "4 Tb at 2.24 to 2.32 Å"}, "shortest_distances_of_other_pairs_Å": {"Tb–Tb": 3.53}, "lowest_mixture_of_other_formulas": [{"formula": "Tb3O2(SeO3)2Cl", "space_group": "Pnma", "share_of_atoms": 0.7, "formation_energy_eV_per_atom": -2.601, "structure_is_from": "the Materials Project"}, {"formula": "TbOCl", "space_group": "P4/nmm", "share_of_atoms": 0.3, "formation_energy_eV_per_atom": -3.461, "structure_is_by_analogy": true}], "energy_above_that_mixture_meV_per_atom": 1}, "notes_on_the_results": {"notes": ["Through its 8 O, Tb1 shares edges with 10 Tb and 2 Se. Through its 1 Cl and 6 O, Tb2 shares edges with 9 Tb, and corners with 2 Se. Through its 3 Cl and 5 O, Tb3 shares edges with 6 Tb, and corners with 3 Tb and 3 Se. Through its 3 O, Se shares an edge with 1 Tb, and corners with 5 Tb.", "The formation energy is relative to hcp Tb (taken without spin, though weak 5d moments would lower that metal by about 20 meV per atom in r²SCAN with 4f frozen), trigonal Se, Cl₂ molecules and O₂ molecules.", "The relaxed crystal is itself among the listed phases, one from the Materials Project, and the Materials Project or the COD lists a sample in its space group.", "No moments survive from a start with parallel spins.", "The band gap is indirect, from a point near k = (0.67, 0, −0.22) to a point near k = (0.04, 0.53, −0.49). The least direct gap lies at Γ. Here k is in the reciprocal axes of the conventional cell."]}, "run_times": {"relaxation_and_ground_state": ["The learned potential PET-OMat, first guess at the structure, which DFT may not use (20 atoms): 15 s on 4 vCPUs (AMD EPYC).", "Our DFT code, r²SCAN single point (20 atoms, 30 k-points, spin-polarised): 20 s on 4 vCPUs (AMD EPYC).", "Our DFT code, r²SCAN single point (20 atoms, 108 k-points): 11 s on 16 vCPUs (AMD EPYC).", "Our DFT code, r²SCAN relaxation (20 atoms, 30 k-points, 6 steps): 11 s on 16 vCPUs (AMD EPYC).", "Our DFT code, r²SCAN single point with band energies, 2 runs (20 atoms, 30 k-points): 9 s (bands at 75 k-points) and 11 s (bands at 30 k-points) on 16 vCPUs (AMD EPYC).", "Our DFT code, r²SCAN single point with band energies (20 atoms, 30 k-points, bands at 15 k-points): 23 s on 4 vCPUs (AMD EPYC).", "Together these used 15 vCPU-minutes."]}}